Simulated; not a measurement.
{"material": "amorphous Ga₅₀Ge₃₀W₂₀ oxide", "nominal_atomic_percent": {"Ga": 16.95, "Ge": 10.17, "O": 66.1, "W": 6.78}, "how_its_cells_were_made": "The learned potential PET-MAD-S 1.6 cooled 6 melts of about 100 atoms (starting temperature 3300 to 3900 K) at 73 to 86 K/ps, with its pressure corrected to DFT's, to 45% of their starting temperature, and then to 300 K in a few ps. VASP, in r²SCAN+rVV10 without spin, then relaxed each glass's atoms and volume at 0 K. Springs kept the hot anions from pairing. So fast a quench leaves more disorder than a real glass has, and the composition may really crystallise or unmix.", "cell": "Number 3 of 6. One cell's values scatter about the glass's.", "atoms_in_the_cell": {"Ga": 16, "Ge": 10, "O": 65, "W": 7}, "structure": {"method": "A learned potential's quench, last relaxed in r²SCAN+rVV10 by our DFT code.", "cubic_cell_side_angstrom": 11.204, "positions_angstrom": {"Ga": [[5.29, 5.44, 7.81], [3.13, 11.16, 6.61], [10.95, 10.81, 6.5], [2.75, 6.83, 9.57], [3.26, 3.76, 9.1], [8.23, 10.69, 5.28], [10.88, 10.54, 10.23], [0.44, 6.18, 5.88], [9.88, 3.71, 9.89], [3.65, 3.45, 0.69], [6.86, 2.92, 0.53], [1.48, 2.82, 6.06], [4.07, 0.67, 9.82], [10.5, 3.69, 4.39], [4.12, 2.23, 4.88], [10.46, 7.11, 9.12]], "Ge": [[1.1, 5.11, 0.06], [8.77, 1.69, 7.67], [5.67, 1.96, 7.64], [8.14, 8.41, 10.78], [1.94, 2.18, 2.83], [7.91, 0.09, 10.42], [1.26, 8.88, 7.81], [7.8, 5.48, 9.81], [1.26, 1.46, 8.6], [0.02, 6.14, 2.75]], "O": [[6.91, 1.17, 0.09], [10.69, 9.67, 2.16], [2.75, 0.42, 8.43], [8.81, 7.72, 8.06], [8.45, 7.9, 4.08], [9.86, 8.33, 10.41], [1.09, 9.63, 11.03], [8.93, 10.34, 3.57], [11.19, 3.81, 11.08], [7.17, 9.69, 10.14], [8.54, 0.42, 8.83], [5.25, 5.22, 5.99], [1.57, 9.91, 6.43], [3.43, 2.3, 10.37], [0.39, 1.06, 10.01], [6.95, 5.19, 8.4], [3.62, 1.85, 3.14], [4.85, 3.44, 8.13], [7.5, 2.91, 2.26], [9.72, 6.38, 5.9], [5.84, 3.11, 4.46], [0.91, 6.35, 9.93], [2.54, 1.3, 5.55], [0.83, 2.61, 4.15], [9.43, 10.95, 0.06], [10.0, 7.2, 1.98], [10.36, 4.66, 2.9], [5.62, 0.76, 8.9], [3.11, 3.78, 5.44], [1.21, 6.1, 1.48], [8.1, 3.91, 10.67], [4.55, 7.55, 5.11], [7.08, 9.48, 6.07], [7.33, 6.85, 10.76], [0.53, 6.92, 4.18], [9.54, 5.53, 9.41], [9.67, 9.37, 5.99], [8.75, 3.33, 4.91], [5.36, 3.87, 0.58], [5.26, 7.51, 7.85], [7.19, 0.79, 4.41], [4.38, 9.81, 6.6], [0.23, 4.29, 5.92], [9.62, 1.54, 3.08], [3.9, 10.56, 11.04], [11.15, 9.96, 8.41], [9.84, 2.88, 8.32], [7.85, 8.75, 1.35], [7.27, 2.41, 7.14], [3.33, 7.59, 11.16], [2.75, 4.75, 10.75], [7.02, 7.07, 6.08], [1.82, 3.09, 8.12], [3.6, 5.56, 8.56], [2.1, 3.42, 1.63], [2.32, 6.3, 6.04], [2.61, 8.5, 8.78], [0.45, 1.29, 7.05], [0.1, 11.1, 4.62], [3.72, 5.52, 3.41], [9.28, 0.68, 6.31], [4.89, 1.22, 6.27], [1.02, 0.8, 2.14], [2.76, 9.33, 2.11], [0.32, 7.38, 7.53]], "W": [[8.67, 7.75, 6.28], [9.11, 8.65, 2.63], [2.75, 9.26, 0.41], [3.7, 5.59, 5.12], [5.48, 8.41, 6.35], [7.43, 2.51, 3.99], [10.71, 0.16, 3.01]]}}, "density": {"method": "The volume that VASP's r²SCAN+rVV10 gave after the learned potential's quench.", "known_error": "It was 4% from the measured density (root mean square) in 45 oxide glasses and dense films.", "g_per_cm3": 4.92}, "thermal_conductivity": {"method": "Calculated by the harmonic theory of Allen and Feldman, in r²SCAN+rVV10 without spin, by our plane-wave PAW DFT code. That relaxed the cell's atoms again at its volume, to 0.003 eV/Å, and found its force constants by perturbation theory, at 500 eV and Γ. They were interpolated to 4×4×4 wavevectors, with the long-ranged forces of the Born charges. A mode's diffusivity sums its couplings to the others by the heat flux, and we gave that sum's delta function a Gaussian's standard deviation of 1.1 meV, which is four spacings of the lower half of the modes. The modes have Bose–Einstein statistics, and the structure is frozen at every temperature. Anharmonicity, the long free paths of sound waves, any electrons' heat and a film's interfaces are left out.", "known_error": "It usually reads low, and it failed its check on films. For about 55 bulk oxide glasses at room temperature, it gave a median 0.8 of the measured value, and 0.65 to 1.1 for eight in ten. About a quarter of those were measured as diffusivities, which we multiplied by our own heat capacities. For 19 oxide and nitride films the median was 0.8 too, but that range was 0.5 to 1.6, and it predicted the changes between one laboratory's films no better than assuming none. In–Zn and In–Ga–Zn oxides read 0.45 to 0.75, and no oxide of Hf or Zr could be checked. Other temperatures are nearly unchecked, and the cold values can be much lower still, as Si₃N₄'s was at 100 K.", "at_300_k_w_per_m_k": 0.554, "along_x_y_and_z_at_300_k_w_per_m_k": [0.587, 0.596, 0.479], "by_temperature_w_per_m_k": {"100 K": 0.331, "150 K": 0.425, "200 K": 0.484, "250 K": 0.524, "300 K": 0.554, "400 K": 0.593, "500 K": 0.616, "600 K": 0.63}}, "dielectric_response": {"method": "Perturbation theory in r²SCAN+rVV10 by our DFT code, on a shifted 2×2×2 mesh, with the ions' part from the harmonic modes at Γ. One soft mode can dominate that part in a cell.", "known_error": "These weren't themselves checked against measurements. In 356 oxide cells both constants were a median 2% above those of a method in VASP, whose static constant erred by about 25% against measured oxides. That one was 1.6 to 1.8 times too high for five of nine films with much La or Zr, and only 0.4 to 0.6 of the four highest measured constants, those of Nb₂O₅, SrTa₂O₆, LaLuO₃ and a bismuth borate.", "electronic_dielectric_constant": 3.16, "static_dielectric_constant": 8.94, "mean_born_charges_e": {"Ga": 3.14, "Ge": 3.31, "O": -1.79, "W": 4.76}}, "run_times": ["r²SCAN+rVV10 relaxation, perturbation theory with a field and Allen–Feldman sums in our DFT code (98 atoms): 567 s on 16 vCPUs (AMD EPYC)."]}